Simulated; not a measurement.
{"formula": "MgGaF6", "space_group": "Fm-3m", "property": "band gap", "method": {"name": "HSE06, without phonons or spin–orbit coupling", "program": "The DFT code, with its own PAW data", "known_error": "We have no test on such magnets, and in our tests on 44 magnetic insulators of 3d metals HSE06 missed the measured gap by 0.7 eV on average."}, "notes": ["The remaining notes are on the crystal's structure and ground state.", "r²SCAN can give a metal moments that are too large, or that the real one lacks, and can choose the wrong order."], "caution": "The crystal's structure or ground state is in some doubt; see the notes after the results.", "structure": {"cell": {"a": 7.678}, "sites": [["Mg", "4a", 0, 0, 0], ["Ga", "4b", 0.5, 0.5, 0.5], ["F", "24e", 0.2556, 0, 0]], "relaxed_in": "r²SCAN", "starting_structure": "a calculated one from the Alexandria database"}, "values": {"band_gap_eV": 0.24, "gap_type": null, "least_direct_gap_eV": null, "sizes_of_the_largest_moments_within_atomic_spheres_μB": {"F": 0.17}}, "ground_state": {"method": "r²SCAN", "program": "dft", "energy_above_hull_meV_per_atom": 138, "band_gap_eV": 0.0, "magnetic_order": "ferromagnetic"}, "notes_on_the_results": {"notes": ["By itself the majority spin has a gap of 9.31 eV, and the minority spin one of 0.24.", "The band edges were sought over the whole zone, but the least direct gap wasn't.", "HSE06's state is the lowest that the DFT code found in a search among other orbitals, spin states and valences, in the ground state's cell and magnetic order.", "It lies 12 meV per atom below the state that HSE06 reaches without a search, which has no gap.", "Its electrons have less symmetry than the structure, which wasn't relaxed in that state.", "A distortion would probably widen the gap.", "The search can miss a lower state, and doesn't try orders of the charges or orbitals that need a larger cell.", "The gap is from a k-mesh of 125 points, and changes by under 1% on one of 343.", "The remaining notes are on the crystal's structure and ground state.", "The crystal's carriers and moments are those of holes in its anions' p bands. A functional without exact exchange spreads such holes too far, and so can a hybrid on the same symmetric structure. A real crystal would probably trap them, on single anions or in bonds between two, and not be a magnetic metal."]}, "run_times": {"this_property": ["HSE06 single point (8 atoms, 5×5×5 k-mesh, spin-polarised): 40 s on 16 vCPUs (Intel Xeon).", "HSE06 search for a lower state of the electrons (8 atoms, 5×5×5 k-mesh, spin-polarised): 13 min on 16 vCPUs (Intel Xeon).", "HSE06 single point with a search for the band edges (8 atoms, 5×5×5 k-mesh, spin-polarised): 54 s on 16 vCPUs (Intel Xeon).", "HSE06 single point with a search for the band edges, on a denser k-mesh (8 atoms, 7×7×7 k-mesh, spin-polarised): 2.2 min on 16 vCPUs (Intel Xeon).", "Together these used 4.4 vCPU-hours."]}}